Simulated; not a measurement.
{"formula": "MnAlSiO5", "space_group": "Pnnm", "property": "shifts of the vibrations at Γ with pressure", "method": {"name": "harmonic modes at Γ, from force constants by displacements in r²SCAN+U, in cells with 2% less and more volume, with the shape and atoms relaxed, in the same magnetic order", "program": "The DFT code, with our own scripts for the modes and their slopes", "known_error": "We haven't tested a magnet's slopes against measurement, but in 14 insulators without moments, half of 62 measured slopes, all under 10 cm⁻¹ per GPa, were met within 0.4."}, "notes": ["A Grüneisen parameter is −d ln ν/d ln V, and a slope is that times the frequency over the bulk modulus, both at zero pressure and 0 K.", "In our tests, two codes' Grüneisen parameters differed by up to 0.15 for lines above 170 cm⁻¹, and mostly by up to 0.4 for those from 90 to 150, and none under 90 was compared. For a line near 90 cm⁻¹ that pressure softens fast, they were −5.9 and −4.4.", "Polar modes are taken at their transverse frequencies.", "The remaining notes are on the crystal's structure and ground state.", "In our tests on oxides, the gap in r²SCAN with a U missed measured ones by 0.5 eV on average, and was about as often too wide as too narrow.", "r²SCAN+U can choose the wrong magnetic order, or give one to a crystal that really has none."], "values": {"highest_mode_slope_cm-1_per_GPa": 5.8, "highest_mode_gruneisen_parameter": 0.73, "least_gruneisen_parameter_of_modes_from_50_cm-1": -2.5, "modes": [{"frequency_cm-1": 132, "symmetry": "Au", "allowed_in": "neither Raman nor infrared", "gruneisen_parameter": 0.6, "slope_cm-1_per_GPa": 0.6, "kinetic_energy_and_motion": "Mn 53%, O 36%"}, {"frequency_cm-1": 141, "symmetry": "B2g", "allowed_in": "Raman", "gruneisen_parameter": 3.8, "slope_cm-1_per_GPa": 4.0, "kinetic_energy_and_motion": "Mn 91%"}, {"frequency_cm-1": 145, "symmetry": "B1u", "allowed_in": "infrared", "gruneisen_parameter": -2.5, "slope_cm-1_per_GPa": -2.8, "kinetic_energy_and_motion": "O 74%, Mn 16%"}, {"frequency_cm-1": 147, "symmetry": "B3g", "allowed_in": "Raman", "gruneisen_parameter": 4.1, "slope_cm-1_per_GPa": 4.5, "kinetic_energy_and_motion": "Mn 98%"}, {"frequency_cm-1": 154, "symmetry": "B3g", "allowed_in": "Raman", "gruneisen_parameter": -2.2, "slope_cm-1_per_GPa": -2.5, "kinetic_energy_and_motion": "O 67%, Si 20%"}, {"frequency_cm-1": 157, "symmetry": "B2u", "allowed_in": "infrared", "gruneisen_parameter": 3.7, "slope_cm-1_per_GPa": 4.4, "kinetic_energy_and_motion": "Mn 76%, O 19%"}, {"frequency_cm-1": 161, "symmetry": "B3u", "allowed_in": "infrared", "gruneisen_parameter": 3.1, "slope_cm-1_per_GPa": 3.8, "kinetic_energy_and_motion": "Mn 57%, O 31%"}, {"frequency_cm-1": 168, "symmetry": "B2g", "allowed_in": "Raman", "gruneisen_parameter": 0.5, "slope_cm-1_per_GPa": 0.6, "kinetic_energy_and_motion": "O 55%, Al 19%, Si 18%"}, {"frequency_cm-1": 176, "symmetry": "B3g", "allowed_in": "Raman", "gruneisen_parameter": -0.77, "slope_cm-1_per_GPa": -1.0, "kinetic_energy_and_motion": "O 78%"}, {"frequency_cm-1": 177, "symmetry": "B3u", "allowed_in": "infrared", "gruneisen_parameter": 0.8, "slope_cm-1_per_GPa": 1.1, "kinetic_energy_and_motion": "O 46%, Mn 30%, Si 20%"}, {"frequency_cm-1": 184, "symmetry": "B2u", "allowed_in": "infrared", "gruneisen_parameter": -0.08, "slope_cm-1_per_GPa": -0.1, "kinetic_energy_and_motion": "O 66%, Al 19%"}, {"frequency_cm-1": 194, "symmetry": "Au", "allowed_in": "neither Raman nor infrared", "gruneisen_parameter": -0.03, "slope_cm-1_per_GPa": 0.0, "kinetic_energy_and_motion": "O 54%, Mn 18%, Al 17%"}, {"frequency_cm-1": 217, "symmetry": "Ag", "allowed_in": "Raman", "gruneisen_parameter": 0.97, "slope_cm-1_per_GPa": 1.6, "kinetic_energy_and_motion": "O 67%, Si 20%"}, {"frequency_cm-1": 221, "symmetry": "B1u", "allowed_in": "infrared", "gruneisen_parameter": 0.17, "slope_cm-1_per_GPa": 0.3, "kinetic_energy_and_motion": "O 61%, Mn 27%"}, {"frequency_cm-1": 240, "symmetry": "B3u", "allowed_in": "infrared", "gruneisen_parameter": 0.45, "slope_cm-1_per_GPa": 0.8, "kinetic_energy_and_motion": "O 57%, Al 23%, Mn 17%"}, {"frequency_cm-1": 240, "symmetry": "B1g", "allowed_in": "Raman", "gruneisen_parameter": 0.04, "slope_cm-1_per_GPa": 0.1, "kinetic_energy_and_motion": "O 94%"}, {"frequency_cm-1": 242, "symmetry": "B2g", "allowed_in": "Raman", "gruneisen_parameter": 0.35, "slope_cm-1_per_GPa": 0.6, "kinetic_energy_and_motion": "Mn 52%, O 40%"}, {"frequency_cm-1": 249, "symmetry": "B3g", "allowed_in": "Raman", "gruneisen_parameter": 0.15, "slope_cm-1_per_GPa": 0.3, "kinetic_energy_and_motion": "Mn 66%, O 31%"}, {"frequency_cm-1": 252, "symmetry": "Ag", "allowed_in": "Raman", "gruneisen_parameter": 0.82, "slope_cm-1_per_GPa": 1.6, "kinetic_energy_and_motion": "O 87%"}, {"frequency_cm-1": 256, "symmetry": "B2u", "allowed_in": "infrared", "gruneisen_parameter": 0.55, "slope_cm-1_per_GPa": 1.1, "kinetic_energy_and_motion": "O 51%, Si 30%"}, {"frequency_cm-1": 257, "symmetry": "B2g", "allowed_in": "Raman", "gruneisen_parameter": 0.02, "slope_cm-1_per_GPa": 0.0, "kinetic_energy_and_motion": "O 84%"}, {"frequency_cm-1": 266, "symmetry": "B1g", "allowed_in": "Raman", "gruneisen_parameter": 0.83, "slope_cm-1_per_GPa": 1.7, "kinetic_energy_and_motion": "O 80%"}, {"frequency_cm-1": 278, "symmetry": "Ag", "allowed_in": "Raman", "gruneisen_parameter": 0.62, "slope_cm-1_per_GPa": 1.3, "kinetic_energy_and_motion": "O 57%, Si 28%"}, {"frequency_cm-1": 298, "symmetry": "Au", "allowed_in": "neither Raman nor infrared", "gruneisen_parameter": 0.15, "slope_cm-1_per_GPa": 0.3, "kinetic_energy_and_motion": "O 85%"}, {"frequency_cm-1": 299, "symmetry": "B1g", "allowed_in": "Raman", "gruneisen_parameter": 1.29, "slope_cm-1_per_GPa": 2.9, "kinetic_energy_and_motion": "O 74%, Si 18%"}, {"frequency_cm-1": 304, "symmetry": "Ag", "allowed_in": "Raman", "gruneisen_parameter": 0.83, "slope_cm-1_per_GPa": 1.9, "kinetic_energy_and_motion": "O 71%"}, {"frequency_cm-1": 316, "symmetry": "B2u", "allowed_in": "infrared", "gruneisen_parameter": 0.85, "slope_cm-1_per_GPa": 2.0, "kinetic_energy_and_motion": "O 84%"}, {"frequency_cm-1": 322, "symmetry": "Au", "allowed_in": "neither Raman nor infrared", "gruneisen_parameter": 0.07, "slope_cm-1_per_GPa": 0.2, "kinetic_energy_and_motion": "O 67%, Si 20%"}, {"frequency_cm-1": 327, "symmetry": "Ag", "allowed_in": "Raman", "gruneisen_parameter": 1.4, "slope_cm-1_per_GPa": 3.5, "kinetic_energy_and_motion": "O 43%, Al 37%, Mn 15%"}, {"frequency_cm-1": 327, "symmetry": "B1g", "allowed_in": "Raman", "gruneisen_parameter": 1.91, "slope_cm-1_per_GPa": 4.7, "kinetic_energy_and_motion": "O 46%, Al 43%"}, {"frequency_cm-1": 329, "symmetry": "B3u", "allowed_in": "infrared", "gruneisen_parameter": 0.92, "slope_cm-1_per_GPa": 2.3, "kinetic_energy_and_motion": "O 73%"}, {"frequency_cm-1": 337, "symmetry": "B1g", "allowed_in": "Raman", "gruneisen_parameter": 0.36, "slope_cm-1_per_GPa": 0.9, "kinetic_energy_and_motion": "O 28%, Mn 25%, Al 24%"}, {"frequency_cm-1": 342, "symmetry": "B3u", "allowed_in": "infrared", "gruneisen_parameter": 0.58, "slope_cm-1_per_GPa": 1.5, "kinetic_energy_and_motion": "O 52%, Al 26%, Si 22%"}, {"frequency_cm-1": 347, "symmetry": "B2g", "allowed_in": "Raman", "gruneisen_parameter": -0.09, "slope_cm-1_per_GPa": -0.2, "kinetic_energy_and_motion": "O 65%, Al 20%"}, {"frequency_cm-1": 347, "symmetry": "B3g", "allowed_in": "Raman", "gruneisen_parameter": 0.74, "slope_cm-1_per_GPa": 1.9, "kinetic_energy_and_motion": "O 70%, Al 23%"}, {"frequency_cm-1": 356, "symmetry": "B2u", "allowed_in": "infrared", "gruneisen_parameter": 0.96, "slope_cm-1_per_GPa": 2.6, "kinetic_energy_and_motion": "O 59%, Al 27%"}, {"frequency_cm-1": 359, "symmetry": "B1u", "allowed_in": "infrared", "gruneisen_parameter": 1.03, "slope_cm-1_per_GPa": 2.8, "kinetic_energy_and_motion": "O 88%"}, {"frequency_cm-1": 382, "symmetry": "B2g", "allowed_in": "Raman", "gruneisen_parameter": 0.89, "slope_cm-1_per_GPa": 2.6, "kinetic_energy_and_motion": "O 77%"}, {"frequency_cm-1": 386, "symmetry": "B2u", "allowed_in": "infrared", "gruneisen_parameter": 1.12, "slope_cm-1_per_GPa": 3.3, "kinetic_energy_and_motion": "Al 55%, O 42%"}, {"frequency_cm-1": 396, "symmetry": "B3u", "allowed_in": "infrared", "gruneisen_parameter": 0.57, "slope_cm-1_per_GPa": 1.7, "kinetic_energy_and_motion": "O 60%, Al 32%"}, {"frequency_cm-1": 408, "symmetry": "B3g", "allowed_in": "Raman", "gruneisen_parameter": 0.71, "slope_cm-1_per_GPa": 2.2, "kinetic_energy_and_motion": "O 76%"}, {"frequency_cm-1": 420, "symmetry": "B3u", "allowed_in": "infrared", "gruneisen_parameter": 1.19, "slope_cm-1_per_GPa": 3.8, "kinetic_energy_and_motion": "O 46%, Al 27%, Mn 26%"}, {"frequency_cm-1": 424, "symmetry": "B2u", "allowed_in": "infrared", "gruneisen_parameter": 0.85, "slope_cm-1_per_GPa": 2.7, "kinetic_energy_and_motion": "O 46%, Mn 29%"}, {"frequency_cm-1": 424, "symmetry": "Au", "allowed_in": "neither Raman nor infrared", "gruneisen_parameter": 1.04, "slope_cm-1_per_GPa": 3.3, "kinetic_energy_and_motion": "O 92%"}, {"frequency_cm-1": 427, "symmetry": "Ag", "allowed_in": "Raman", "gruneisen_parameter": 0.31, "slope_cm-1_per_GPa": 1.0, "kinetic_energy_and_motion": "O 46%, Al 36%, Si 17%"}, {"frequency_cm-1": 442, "symmetry": "B1u", "allowed_in": "infrared", "gruneisen_parameter": 0.14, "slope_cm-1_per_GPa": 0.5, "kinetic_energy_and_motion": "O 78%"}, {"frequency_cm-1": 449, "symmetry": "B1g", "allowed_in": "Raman", "gruneisen_parameter": 0.42, "slope_cm-1_per_GPa": 1.4, "kinetic_energy_and_motion": "Mn 56%, O 23%"}, {"frequency_cm-1": 456, "symmetry": "B1g", "allowed_in": "Raman", "gruneisen_parameter": 0.57, "slope_cm-1_per_GPa": 2.0, "kinetic_energy_and_motion": "Al 55%, O 28%, Si 17%"}, {"frequency_cm-1": 480, "symmetry": "B3g", "allowed_in": "Raman", "gruneisen_parameter": -0.24, "slope_cm-1_per_GPa": -0.9, "kinetic_energy_and_motion": "O 95%"}, {"frequency_cm-1": 481, "symmetry": "Ag", "allowed_in": "Raman", "gruneisen_parameter": 1.01, "slope_cm-1_per_GPa": 3.7, "kinetic_energy_and_motion": "Al 39%, O 30%, Mn 30%"}, {"frequency_cm-1": 484, "symmetry": "B2g", "allowed_in": "Raman", "gruneisen_parameter": -0.12, "slope_cm-1_per_GPa": -0.4, "kinetic_energy_and_motion": "O 93%"}, {"frequency_cm-1": 510, "symmetry": "B2u", "allowed_in": "infrared", "gruneisen_parameter": 0.89, "slope_cm-1_per_GPa": 3.5, "kinetic_energy_and_motion": "O 59%, Si 28%"}, {"frequency_cm-1": 517, "symmetry": "Ag", "allowed_in": "Raman", "gruneisen_parameter": 1.15, "slope_cm-1_per_GPa": 4.5, "kinetic_energy_and_motion": "O 77%"}, {"frequency_cm-1": 520, "symmetry": "B3u", "allowed_in": "infrared", "gruneisen_parameter": 1.14, "slope_cm-1_per_GPa": 4.5, "kinetic_energy_and_motion": "O 76%, Si 18%"}, {"frequency_cm-1": 544, "symmetry": "B3u", "allowed_in": "infrared", "gruneisen_parameter": 1.13, "slope_cm-1_per_GPa": 4.7, "kinetic_energy_and_motion": "O 49%, Al 30%, Si 20%"}, {"frequency_cm-1": 545, "symmetry": "B1g", "allowed_in": "Raman", "gruneisen_parameter": 1.29, "slope_cm-1_per_GPa": 5.3, "kinetic_energy_and_motion": "O 71%"}, {"frequency_cm-1": 566, "symmetry": "Ag", "allowed_in": "Raman", "gruneisen_parameter": 0.63, "slope_cm-1_per_GPa": 2.7, "kinetic_energy_and_motion": "O 38%, Si 35%"}, {"frequency_cm-1": 578, "symmetry": "Au", "allowed_in": "neither Raman nor infrared", "gruneisen_parameter": 0.79, "slope_cm-1_per_GPa": 3.5, "kinetic_energy_and_motion": "O 74%, Al 17%"}, {"frequency_cm-1": 580, "symmetry": "B2u", "allowed_in": "infrared", "gruneisen_parameter": 1.06, "slope_cm-1_per_GPa": 4.6, "kinetic_energy_and_motion": "O 77%"}, {"frequency_cm-1": 581, "symmetry": "B3g", "allowed_in": "Raman", "gruneisen_parameter": 1.03, "slope_cm-1_per_GPa": 4.5, "kinetic_energy_and_motion": "O 74%, Al 16%"}, {"frequency_cm-1": 585, "symmetry": "B1u", "allowed_in": "infrared", "gruneisen_parameter": 0.71, "slope_cm-1_per_GPa": 3.1, "kinetic_energy_and_motion": "O 63%, Mn 21%, Al 15%"}, {"frequency_cm-1": 587, "symmetry": "B2g", "allowed_in": "Raman", "gruneisen_parameter": 0.95, "slope_cm-1_per_GPa": 4.2, "kinetic_energy_and_motion": "O 81%"}, {"frequency_cm-1": 590, "symmetry": "B1g", "allowed_in": "Raman", "gruneisen_parameter": 0.93, "slope_cm-1_per_GPa": 4.2, "kinetic_energy_and_motion": "O 60%, Al 24%"}, {"frequency_cm-1": 600, "symmetry": "Au", "allowed_in": "neither Raman nor infrared", "gruneisen_parameter": 0.57, "slope_cm-1_per_GPa": 2.6, "kinetic_energy_and_motion": "O 64%, Mn 20%"}, {"frequency_cm-1": 611, "symmetry": "B1u", "allowed_in": "infrared", "gruneisen_parameter": 0.72, "slope_cm-1_per_GPa": 3.4, "kinetic_energy_and_motion": "O 39%, Al 36%, Si 23%"}, {"frequency_cm-1": 620, "symmetry": "B2g", "allowed_in": "Raman", "gruneisen_parameter": 0.72, "slope_cm-1_per_GPa": 3.4, "kinetic_energy_and_motion": "O 41%, Al 37%, Si 19%"}, {"frequency_cm-1": 628, "symmetry": "B2u", "allowed_in": "infrared", "gruneisen_parameter": 1.12, "slope_cm-1_per_GPa": 5.3, "kinetic_energy_and_motion": "O 57%, Al 32%"}, {"frequency_cm-1": 632, "symmetry": "B3g", "allowed_in": "Raman", "gruneisen_parameter": 0.65, "slope_cm-1_per_GPa": 3.1, "kinetic_energy_and_motion": "O 46%, Al 32%, Si 20%"}, {"frequency_cm-1": 654, "symmetry": "B1u", "allowed_in": "infrared", "gruneisen_parameter": 0.69, "slope_cm-1_per_GPa": 3.4, "kinetic_energy_and_motion": "O 93%"}, {"frequency_cm-1": 657, "symmetry": "Ag", "allowed_in": "Raman", "gruneisen_parameter": 0.97, "slope_cm-1_per_GPa": 4.8, "kinetic_energy_and_motion": "O 48%, Si 26%, Al 22%"}, {"frequency_cm-1": 673, "symmetry": "B1g", "allowed_in": "Raman", "gruneisen_parameter": 0.68, "slope_cm-1_per_GPa": 3.5, "kinetic_energy_and_motion": "O 75%"}, {"frequency_cm-1": 675, "symmetry": "Au", "allowed_in": "neither Raman nor infrared", "gruneisen_parameter": 0.61, "slope_cm-1_per_GPa": 3.1, "kinetic_energy_and_motion": "O 66%, Al 25%"}, {"frequency_cm-1": 681, "symmetry": "B3u", "allowed_in": "infrared", "gruneisen_parameter": 0.97, "slope_cm-1_per_GPa": 5.0, "kinetic_energy_and_motion": "O 58%, Al 25%"}, {"frequency_cm-1": 722, "symmetry": "B3u", "allowed_in": "infrared", "gruneisen_parameter": 0.84, "slope_cm-1_per_GPa": 4.6, "kinetic_energy_and_motion": "O 83%"}, {"frequency_cm-1": 733, "symmetry": "B1g", "allowed_in": "Raman", "gruneisen_parameter": 0.96, "slope_cm-1_per_GPa": 5.3, "kinetic_energy_and_motion": "O 91%"}, {"frequency_cm-1": 736, "symmetry": "B2u", "allowed_in": "infrared", "gruneisen_parameter": 0.74, "slope_cm-1_per_GPa": 4.1, "kinetic_energy_and_motion": "O 73%"}, {"frequency_cm-1": 740, "symmetry": "Ag", "allowed_in": "Raman", "gruneisen_parameter": 0.96, "slope_cm-1_per_GPa": 5.4, "kinetic_energy_and_motion": "O 91%"}, {"frequency_cm-1": 831, "symmetry": "B3u", "allowed_in": "infrared", "gruneisen_parameter": 1.06, "slope_cm-1_per_GPa": 6.7, "kinetic_energy_and_motion": "O 69%, Si 31%; stretches Si–O"}, {"frequency_cm-1": 837, "symmetry": "B2u", "allowed_in": "infrared", "gruneisen_parameter": 1.05, "slope_cm-1_per_GPa": 6.7, "kinetic_energy_and_motion": "O 64%, Si 35%; stretches Si–O"}, {"frequency_cm-1": 894, "symmetry": "B3u", "allowed_in": "infrared", "gruneisen_parameter": 0.64, "slope_cm-1_per_GPa": 4.3, "kinetic_energy_and_motion": "O 81%, Si 15%; stretches Si–O"}, {"frequency_cm-1": 906, "symmetry": "B2u", "allowed_in": "infrared", "gruneisen_parameter": 0.66, "slope_cm-1_per_GPa": 4.5, "kinetic_energy_and_motion": "O 83%; stretches Si–O"}, {"frequency_cm-1": 921, "symmetry": "Ag", "allowed_in": "Raman", "gruneisen_parameter": 0.56, "slope_cm-1_per_GPa": 3.9, "kinetic_energy_and_motion": "O 89%; stretches Si–O"}, {"frequency_cm-1": 941, "symmetry": "B1g", "allowed_in": "Raman", "gruneisen_parameter": 0.78, "slope_cm-1_per_GPa": 5.6, "kinetic_energy_and_motion": "O 95%; stretches Si–O"}, {"frequency_cm-1": 942, "symmetry": "Ag", "allowed_in": "Raman", "gruneisen_parameter": 0.76, "slope_cm-1_per_GPa": 5.4, "kinetic_energy_and_motion": "O 79%, Si 20%; stretches Si–O"}, {"frequency_cm-1": 952, "symmetry": "B2u", "allowed_in": "infrared", "gruneisen_parameter": 0.75, "slope_cm-1_per_GPa": 5.4, "kinetic_energy_and_motion": "O 78%, Si 21%; stretches Si–O"}, {"frequency_cm-1": 959, "symmetry": "B3g", "allowed_in": "Raman", "gruneisen_parameter": 0.75, "slope_cm-1_per_GPa": 5.5, "kinetic_energy_and_motion": "O 62%, Si 37%; stretches Si–O"}, {"frequency_cm-1": 961, "symmetry": "B1u", "allowed_in": "infrared", "gruneisen_parameter": 0.76, "slope_cm-1_per_GPa": 5.5, "kinetic_energy_and_motion": "O 62%, Si 37%; stretches Si–O"}, {"frequency_cm-1": 965, "symmetry": "B2g", "allowed_in": "Raman", "gruneisen_parameter": 0.74, "slope_cm-1_per_GPa": 5.4, "kinetic_energy_and_motion": "O 61%, Si 39%; stretches Si–O"}, {"frequency_cm-1": 966, "symmetry": "B3u", "allowed_in": "infrared", "gruneisen_parameter": 0.72, "slope_cm-1_per_GPa": 5.2, "kinetic_energy_and_motion": "O 76%, Si 24%; stretches Si–O"}, {"frequency_cm-1": 966, "symmetry": "B1g", "allowed_in": "Raman", "gruneisen_parameter": 0.6, "slope_cm-1_per_GPa": 4.4, "kinetic_energy_and_motion": "O 68%, Si 31%; stretches Si–O"}, {"frequency_cm-1": 966, "symmetry": "Au", "allowed_in": "neither Raman nor infrared", "gruneisen_parameter": 0.74, "slope_cm-1_per_GPa": 5.4, "kinetic_energy_and_motion": "O 61%, Si 39%; stretches Si–O"}, {"frequency_cm-1": 971, "symmetry": "Ag", "allowed_in": "Raman", "gruneisen_parameter": 0.9, "slope_cm-1_per_GPa": 6.6, "kinetic_energy_and_motion": "O 77%, Si 23%; stretches Si–O"}, {"frequency_cm-1": 1053, "symmetry": "B1g", "allowed_in": "Raman", "gruneisen_parameter": 0.73, "slope_cm-1_per_GPa": 5.8, "kinetic_energy_and_motion": "O 67%, Si 31%; stretches Si–O"}], "bulk_modulus_GPa": 132, "percent_change_of_axes_for_1_percent_of_volume": {"a": 0.48, "b": 0.33, "c": 0.18}}, "structure": {"cell": {"a": 8.027, "b": 8.114, "c": 5.65}, "sites": [["Mn", "4e", 0, 0, 0.2434], ["Al", "4g", 0.1233, 0.3637, 0], ["Si", "4g", 0.2511, 0.7444, 0], ["O", "4g", 0.0736, 0.1388, 0], ["O", "4g", 0.1052, 0.6012, 0], ["O", "4g", 0.4257, 0.6386, 0], ["O", "8h", 0.2489, 0.8557, 0.2382]], "relaxed_in": "r²SCAN+U (U = 1.7 eV on Mn)", "starting_structure": "a calculated one from the Materials Project"}, "ground_state": {"method": "r²SCAN+U", "program": "dft", "energy_above_hull_meV_per_atom": 0, "magnetic_order": "antiferromagnetic"}, "notes_on_the_results": {"notes": ["A separate calculation of its harmonic spectrum, by frozen waves, found no imaginary mode at its own wavevectors."]}, "run_times": {"this_property": ["r²SCAN+U relaxation in a fixed cell, 6 runs (32 atoms, 120 k-points, spin-polarised): from 51 s (2 steps) to 1.8 min (5 steps) on 16 vCPUs (AMD EPYC), summing to 8.0 min.", "r²SCAN+U finite-difference Γ-point phonons with their ground state, 3 runs (32 atoms, 48 k-points, spin-polarised): 18 to 29 min each on 16 vCPUs (Intel Xeon), summing to 70 min.", "Together these used 21 vCPU-hours."]}}